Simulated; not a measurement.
{"formula": "AgAlSiS4", "space_group": "I-4", "property": "lattice thermal conductivity", "of": {"temperature_K": 600}, "method": {"name": "the phonons' Boltzmann equation with three-phonon, four-phonon and isotope scattering, and wave-like tunnelling between branches, on forces from r²SCAN", "program": "The DFT code, phono3py 4.13 and FourPhonon 1.3, with our own scripts for the force constants", "known_error": "In our test of r²SCAN near 300 K on 7 crystals with such strongly damped phonons, it was typically a factor of 1.4 from the measured value, and mostly too low."}, "notes": ["The crystal is taken as perfectly ordered, and any mixing of its elements on one kind of site, as in a solid solution, would usually lower the conductivity, and greatly if their masses differ widely.", "The conductivity is a mean over directions, for the perfect lattice as it is at 0 K, whether or not that survives to this temperature.", "The force constants were fitted to the forces in 206 randomly displaced supercells, with Born charges found by perturbation theory with r²SCAN.", "The strongest bonds set the cubic forces' share, which says little of a loosely held atom.", "The carriers' medians are weighted by the heat that each mode carries, and that of the free path needn't be the product of the other two. These medians follow whichever modes still carry the heat, so more scattering can raise them.", "Branches are counted from the lowest at each wavevector.", "The phonons' mesh has 1,694 wavevectors, and a listed mode's share of the heat is that of all its equivalent wavevectors together. The modes nearest Γ also stand for the longer waves that the mesh misses, so their shares, and those of the lowest frequencies, depend on the mesh. The four-phonon rates are sampled at random, so the lifetime and share of a mode that is scattered mostly that way can be far off.", "Tunnelling between branches is in the conductivity, and is left out of the shares of the heat and of the medians.", "Wavevectors q are in the reciprocal axes of the conventional cell.", "The remaining notes are on the crystal's structure and ground state.", "r²SCAN puts Cu's and Ag's filled d levels too high, so such a compound's gap is typically 0.6 to 1.1 eV too narrow, and can close."], "caution": "Some of these results are doubtful; see the notes after them.", "values": {"conductivity_W_per_m_K": 1.3, "conductivity_by_axis_W_per_m_K": {"a": 1.3, "b": 1.3, "c": 1.3}, "isotopically_pure_conductivity_W_per_m_K": 1.3, "conductivity_in_100_nm_grains_W_per_m_K": 0.96, "conductivity_by_axis_within_one_100_nm_grain_W_per_m_K": {"a": 0.94, "b": 0.94, "c": 1.0}, "frequency_below_which_heat_is_carried_in_100_nm_grains_cm-1": {"50%": 41, "90%": 240}, "percent_of_heat_by_the_lowest_three_branches_in_100_nm_grains": 61, "lattice_thermal_diffusivity_mm2_per_s": 0.74, "isochoric_heat_capacity_MJ_per_m3_K": 1.79, "heat_carriers": {"median_free_path_nm": 30, "median_speed_km_per_s": 2.3, "median_lifetime_ps": 12, "percent_of_heat_capacity_that_carries_half_the_heat": 0.32}, "frequency_below_which_heat_is_carried_cm-1": {"50%": 28, "90%": 134}, "percent_of_heat_by_frequency_cm-1": {"0 to 50": 72, "50 to 100": 10, "100 to 150": 9, "150 to 200": 1, "200 to 250": 2, "250 to 300": 0, "300 to 350": 1, "over 350": 5}, "percent_of_heat_by_branch": {"1": 37, "2": 20, "3": 17, "4": 6, "5": 5, "6": 6, "7 to 21": 10}, "modes_that_carry_the_most_heat": [{"branch": 1, "at": "q = (1/11, 0, 0)", "equivalent_wavevectors": 4, "frequency_cm-1": 12, "speed_km_per_s": 2.4, "lifetime_ps": 120, "percent_of_heat": 7.9}, {"branch": 3, "at": "q = (1/11, 0, 0)", "equivalent_wavevectors": 4, "frequency_cm-1": 24, "speed_km_per_s": 4.3, "lifetime_ps": 28, "percent_of_heat": 5.6}, {"branch": 1, "at": "q = (1/11, 0, 1/7)", "equivalent_wavevectors": 8, "frequency_cm-1": 14, "speed_km_per_s": 1.9, "lifetime_ps": 77, "percent_of_heat": 5.0}, {"branch": 3, "at": "q = (0, 0, 1/7)", "equivalent_wavevectors": 2, "frequency_cm-1": 23, "speed_km_per_s": 4.3, "lifetime_ps": 46, "percent_of_heat": 4.4}, {"branch": 2, "at": "q = (1/11, 0, 0)", "equivalent_wavevectors": 4, "frequency_cm-1": 15, "speed_km_per_s": 2.7, "lifetime_ps": 48, "percent_of_heat": 3.8}, {"branch": 1, "at": "q = (1/11, 1/11, 1/7)", "equivalent_wavevectors": 8, "frequency_cm-1": 18, "speed_km_per_s": 2.1, "lifetime_ps": 44, "percent_of_heat": 3.3}, {"branch": 2, "at": "q = (1/11, 0, 1/7)", "equivalent_wavevectors": 8, "frequency_cm-1": 21, "speed_km_per_s": 2.6, "lifetime_ps": 26, "percent_of_heat": 3.2}, {"branch": 3, "at": "q = (1/11, 0, 1/7)", "equivalent_wavevectors": 8, "frequency_cm-1": 34, "speed_km_per_s": 4.0, "lifetime_ps": 7.4, "percent_of_heat": 2.1}], "heat_capacity_weighted_anharmonic_linewidth_percent_of_frequency": 6.1, "cubic_forces_at_classical_thermal_displacements_percent_of_harmonic": 25, "four_phonon_percent_of_heat_carrying_phonons_scattering": 27, "tunnelling_percent_of_conductivity": 17}, "structure": {"cell": {"a": 5.732, "c": 9.427}, "sites": [["Ag", "2a", 0, 0, 0], ["Al", "2b", 0, 0, 0.5], ["Si", "2c", 0, 0.5, 0.25], ["S", "8g", 0.2057, 0.2527, 0.364]], "relaxed_in": "r²SCAN", "starting_structure": "a calculated one from the Alexandria database"}, "ground_state": {"method": "r²SCAN", "program": "dft", "energy_above_hull_meV_per_atom": 7, "magnetic_order": "none"}, "notes_on_the_results": {"notes": ["The conductivity would be 34% higher without four-phonon scattering, and unchanged in the relaxation-time approximation.", "Our own correction for the longest sound waves, which phono3py's mesh samples poorly, gives 14% of the conductivity.", "The grains' walls are taken to scatter every phonon. The conductivity in grains includes 0.22 W/(m K) of tunnelling, which was calculated again with the walls' scattering added to the modes' widths. The values by axis within one grain include tunnelling.", "Tunnelling isn't calculated again for the mean values without four-phonon scattering and with one isotope of each element, but is held at 0.22 W/(m K).", "By the fitted force constants, the lowest optical mode at Γ is 66 cm⁻¹, moving the atoms mostly perpendicular to c, with 45% of its kinetic energy on Ag and 44% on S; and the lowest mode of the waves that double the cell, at q = (1/2, 0, 1/2), is 43 cm⁻¹, with 67% of its kinetic energy on Ag and 24% on S. A mode can be low because its atoms are heavy, so these shares needn't show which atom is held most loosely.", "At 600 K its phonons are strongly damped. Heat then also shifts their frequencies, which is left out, and can change the value by a third or more.", "A separate calculation of its harmonic spectrum, by frozen waves, found no imaginary mode at its own wavevectors."]}, "run_times": {"this_property": ["Drawing of randomly displaced supercells: 1 s on 4 vCPUs (AMD EPYC).", "r²SCAN single point, 180 runs: from 6 s (21 atoms, 12 k-points) to 23 s (35 atoms, 9 k-points) on 4 vCPUs (AMD EPYC), summing to 37 min.", "r²SCAN single point, 30 runs: from 6 s to 10 s (both of those: 35 atoms, 12 k-points) on 16 vCPUs (AMD EPYC), summing to 4.2 min.", "r²SCAN DFPT permittivity and Born charges with their ground state (7 atoms, 4×4×4 k-mesh, further k-points of its own for the field's response): 19 s on 4 vCPUs (AMD EPYC).", "phono3py and FourPhonon, phonon Boltzmann transport with three-phonon scattering and randomly sampled four-phonon processes, after a fit of force constants to given forces (7 atoms, 1,694 three-phonon q-points): 6.2 min on 16 vCPUs (AMD EPYC).", "Together these used 5.3 vCPU-hours."]}}